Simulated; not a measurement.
{"formula": "KTl3Co2Cl8", "space_group": "P-3m1", "property": "relaxed structure and formation energy", "method": {"name": "r²SCAN+U+rVV10 (U = 2.3 eV on Co)", "program": "our DFT code", "known_error": "On oxides and halides with a U in our tests, it missed measured formation enthalpies by 0.03 eV per atom and volumes by 2% on average. Its competing phases and elements may have used any of our builds. Put on one zero, their energies agreed within 0.13 meV per atom in nine of ten, but about one magnetic run in fifty ended in another state."}, "notes": ["A learned potential took the relaxation's first steps, and DFT finished it. No distortion of lower symmetry was looked for, except any that an order of spins or orbitals brings, so the crystal may be unstable against one.", "The values with spin–orbit coupling rest on a further run, with no atom moved and the spins started along c. All the others leave it out. In our tests on six compounds, our DFT code and VASP differed by 0.01 eV per atom on average in the coupling's effect on the formation energy.", "The hull is built from a list of measured and predicted phases of these elements, in the same method. Most of those were relaxed by a learned potential and then loosely by DFT, which in a few left the potential's cell as it was.", "The energies of the metals with a U, and of O₂, F₂ and Cl₂, each have a shift that is fitted to measured formation enthalpies.", "A label such as Tl1 counts that element's sites, in the structure's order.", "The formation energy is relative to bcc K, hcp Tl, Co's fitted energy and Cl₂'s fitted energy.", "Our list of phases has no other structure of this formula, so none was compared.", "Its gap is called direct or indirect in the zone of the magnetic cell, which is twice as large as the crystal's primitive cell and folds its bands.", "In our tests on five chlorides and bromides, the gap in r²SCAN with a U was up to 1.5 eV too narrow.", "r²SCAN+U+rVV10 can choose the wrong magnetic order, or give one to a crystal that really has none."], "caution": "Some of these results are doubtful; see the notes after them.", "values": {"formation_energy_eV_per_atom": -1.207, "energy_above_hull_meV_per_atom": 78, "band_gap_eV": 3.55, "gap_is_direct": false, "least_direct_gap_eV": 3.59, "density_g_per_cm3": 4.22, "volume_Å3_per_atom": 29.63, "magnetic_order": "antiferromagnetic", "kind_of_order_is_decided_in_this_method": true, "net_moment_μB_per_formula_unit": 0.0, "formation_energy_with_spin_orbit_eV_per_atom": -1.167, "band_gap_with_spin_orbit_eV": 3.45, "dimensions_of_bonding": 3, "is_polar": false, "nearest_neighbours_Å": {"Co–Cl": 2.25, "Tl–Cl": 2.83, "K–Cl": 2.92}, "neighbours": {"K": "6 Cl at 2.92 Å [KCl₆ octahedron, angles 75 to 105°]", "Tl1": "6 Cl at 3.33 Å", "Tl2": "1 Cl at 2.83 Å [6 more Cl at 3.65 Å]", "Co": "4 Cl at 2.25 Å [CoCl₄ tetrahedron, angles 105 to 113°]", "Cl1": "1 Co at 2.25 Å and 1 Tl at 2.83 Å (Co–Cl–Tl 180°)", "Cl2": "1 Co at 2.25 Å, 1 K at 2.92 Å and 1 Tl at 3.33 Å"}, "lowest_mixture_of_other_formulas": [{"formula": "KCoCl3", "space_group": "Pnma", "share_of_atoms": 0.357, "formation_energy_eV_per_atom": -1.556, "structure_is_by_analogy": true}, {"formula": "TlCoCl3", "space_group": "Pnma", "share_of_atoms": 0.357, "formation_energy_eV_per_atom": -1.117, "structure_is_by_analogy": true}, {"formula": "TlCl", "space_group": "Pm-3m", "share_of_atoms": 0.286, "formation_energy_eV_per_atom": -1.158, "structure_is_from": "the Materials Project"}], "energy_above_that_mixture_meV_per_atom": 78}, "structure": {"cell": {"a": 7.148, "c": 9.374}, "sites": [["K", "1a", 0, 0, 0], ["Tl", "1b", 0, 0, 0.5], ["Tl", "2d", "1/3", "2/3", 0.1426], ["Co", "2d", "1/3", "2/3", 0.6838], ["Cl", "2d", "1/3", "2/3", 0.444], ["Cl", "6i", 0.1664, 0.8336, 0.7794]], "relaxed_in": "r²SCAN+U+rVV10 (U = 2.3 eV on Co)", "before_relaxation": {"source": "a calculated one from the Alexandria database", "space_group": "P-3m1", "cell": {"a": 7.297, "c": 10.008}, "sites": [["K", "1a", 0, 0, 0], ["Tl", "1b", 0, 0, 0.5], ["Tl", "2d", "1/3", "2/3", 0.193], ["Co", "2d", "1/3", "2/3", 0.6991], ["Cl", "2d", "1/3", "2/3", 0.4749], ["Cl", "6i", 0.1666, 0.8334, 0.776]]}}, "notes_on_the_results": {"notes": ["The lowest orders that were compared lie within 1 meV per magnetic atom of each other, so in this method the crystal would order only below about 10 K, if at all, unless other pairs of spins couple more strongly.", "The crystal's relaxation moved far from the starting structure.", "Through its 6 Cl, Tl1 shares corners with 6 Co. Through its 1 Cl, Tl2 shares a corner with 1 Co. Through its 4 Cl, Co shares corners with 4 Tl. That count leaves out K.", "Occupations of the d shells' natural orbitals, out of 1 for each spin, with U = 2.3 eV on Co: Co, majority 1.00 × 4, 0.99 and minority 0.99 × 2, 0.11 × 3.", "The electrons with a U may settle in several states, and this is the lowest that a search found in this cell."]}, "run_times": {"relaxation_and_ground_state": ["The learned potential PET-OMat, first guess at the structure, which DFT may not use (14 atoms): 7 s on 4 vCPUs (AMD EPYC).", "Our DFT code, r²SCAN+U+rVV10 single point, 7 runs (14 atoms): from 11 s (36 k-points, light settings) to 30 s (36 k-points, spin-polarised, light settings) on 4 vCPUs (Intel Xeon), summing to 2.8 min.", "Our DFT code, r²SCAN+U+rVV10 single point, 8 runs (28 atoms, spin-polarised, light settings): from 11 s (8 k-points) to 31 s (24 k-points) on 16 vCPUs (Intel Xeon), summing to 2.7 min.", "Our DFT code, r²SCAN+U+rVV10 search for the lowest filling of the orbitals, 2 runs (spin-polarised, light settings): 66 s (28 atoms, 4 k-points) and 2.3 min (14 atoms, 9 k-points) on 4 vCPUs (Intel Xeon).", "Our DFT code, r²SCAN+U+rVV10 relaxation, 4 runs (spin-polarised): from 22 s (14 atoms, 108 k-points, 2 steps) to 93 s (28 atoms, 72 k-points, 2 steps) on 16 vCPUs (Intel Xeon), summing to 2.8 min.", "Our DFT code, r²SCAN+U+rVV10 single point with band energies, 4 runs (28 atoms, spin-polarised): from 31 s (72 k-points, bands at 9 k-points) to 2.7 min (72 k-points, bands at 59 k-points) on 16 vCPUs, summing to 5.4 min.", "Our DFT code, r²SCAN+U+rVV10+SOC single point with band energies (28 atoms, 12 k-points, bands at 14 k-points): 91 s on 16 vCPUs (Intel Xeon).", "Together these used 3.7 vCPU-hours."]}}